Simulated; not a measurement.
{"formula": "Sm2Ni2In", "space_group": "Cmmm", "property": "Bader charges", "method": {"name": "r²SCAN, with Bader's analysis of the density", "program": "our DFT code", "known_error": "In our tests on ten compounds of lanthanides with 4f in the core, our DFT code's charge on the lanthanide was 0.03 to 0.08 e higher than VASP's, and no other element's differed by more."}, "notes": ["A Bader charge is not an oxidation state: in a salt it's usually smaller, and in an alloy it also counts how the atoms share the space.", "Our own script averages the atoms' charges, and gives any maximum of the density on a bond between two like atoms of a non-metal or metalloid to those atoms.", "Electrons between the atoms, as in an electride, count as an atom's unless the density has a maximum there.", "The remaining notes are on the crystal's structure and ground state.", "Sm is calculated as trivalent, with its 4f electrons held in the core, so their moment and levels are left out. Its PAW file is pslibrary's, regenerated with an added f projector that was set by agreement with VASP."], "values": {"mean_charges_e": {"Sm": 1.37, "Ni": -0.95, "In": -0.84}, "mean_basin_volumes_Å3": {"Sm": 19.5, "Ni": 18.2, "In": 30.6}}, "structure": {"cell": {"a": 3.924, "b": 14.378, "c": 3.762}, "sites": [["Sm", "4i", 0, 0.137, 0], ["Ni", "4j", 0, 0.2989, 0.5], ["In", "2c", 0.5, 0, 0.5]], "relaxed_in": "r²SCAN", "starting_structure": "a calculated one from the Materials Project"}, "ground_state": {"method": "r²SCAN", "program": "our DFT code", "energy_above_hull_meV_per_atom": 0, "magnetic_order_without_4f_moments": "none"}, "run_times": {"this_property": ["Our DFT code, r²SCAN single point with Bader charges (5 atoms, 880 k-points): 21 s on 4 vCPUs (AMD EPYC)."]}}